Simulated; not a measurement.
{"formula": "HfTiIr2Sb2", "space_group": "Pm", "property": "Mössbauer parameters", "of": {"nucleus": "121Sb"}, "method": {"name": "r²SCAN", "program": "dft", "known_error": "In our tests its isomer shifts missed 16 measured ones by 0.5 mm/s on average, and its quadrupole couplings missed 83 measured ones of various elements, three of them Sb's, by 10% in the median."}, "notes": ["The parameters are for atoms at rest. Velocities are for the γ ray of 37.13 keV. The coupling is eQVzz, for the ground level's tabulated quadrupole moment Q of −543 mb (Stone, IAEA, INDC(NDS)-0833, 2021). A site's number counts its element's sites in the structure's order.", "The isomer shift is against InSb, from the density at the nucleus by a straight line that is fitted to the measured shifts of 16 sites. In our tests that line put InSb itself at +0.47 mm/s, and not at zero. How well it ranks similar crystals hasn't been tested.", "Spin–orbit coupling is left out, which can move the gradients at and beside Hf, Ir and Sb. In our tests it moved some heavy elements' by next to nothing, and Bi's in Bi₂Se₃ by over half.", "The remaining notes are on the crystal's structure and ground state.", "With spin–orbit coupling a gap in r²SCAN is usually too narrow, so it needn't be nearer the real one than the gap without."], "caution": "The crystal's structure or ground state is in some doubt; see the notes after the results.", "structure": {"cell": {"a": 8.796, "b": 4.401, "c": 13.192, "beta": 109.47}, "sites": [["Hf", "1a", 0, 0, 0], ["Hf", "1a", 0.2501, 0, 0.4972], ["Hf", "1a", 0.5019, 0, 0], ["Hf", "1b", 0.1236, 0.5, 0.7471], ["Ti", "1a", 0.7497, 0, 0.4988], ["Ti", "1b", 0.3764, 0.5, 0.25], ["Ti", "1b", 0.6264, 0.5, 0.7487], ["Ti", "1b", 0.8756, 0.5, 0.25], ["Ir", "1a", 0.0564, 0, 0.6201], ["Ir", "1a", 0.3158, 0, 0.1277], ["Ir", "1a", 0.5664, 0, 0.6239], ["Ir", "1a", 0.8145, 0, 0.129], ["Ir", "1b", 0.1873, 0.5, 0.3703], ["Ir", "1b", 0.4412, 0.5, 0.8718], ["Ir", "1b", 0.6867, 0.5, 0.3743], ["Ir", "1b", 0.933, 0.5, 0.8727], ["Sb", "1a", 0.126, 0, 0.249], ["Sb", "1a", 0.3771, 0, 0.7466], ["Sb", "1a", 0.6268, 0, 0.2528], ["Sb", "1a", 0.8721, 0, 0.7476], ["Sb", "1b", 0.2516, 0.5, 0.0005], ["Sb", "1b", 0.5031, 0.5, 0.4989], ["Sb", "1b", 0.7514, 0.5, 0.0018], ["Sb", "1b", 0.9957, 0.5, 0.4948]], "relaxed_in": "r²SCAN", "starting_structure": "a calculated one from the Open Quantum Materials Database"}, "values": {"sites": {"Sb1": {"isomer_shift_mm_per_s": 2.91, "quadrupole_coupling_mm_per_s": 1.05, "Vzz_1e21_V_per_m2": -2.4, "asymmetry": 0.06, "Vzz_axis": "at 55° to its shortest bond (to Ir)"}, "Sb2": {"isomer_shift_mm_per_s": 2.84, "quadrupole_coupling_mm_per_s": -1.05, "Vzz_1e21_V_per_m2": 2.39, "asymmetry": 0.58, "Vzz_axis": "towards a neighbouring Ir"}, "Sb3": {"isomer_shift_mm_per_s": 2.86, "quadrupole_coupling_mm_per_s": 0.41, "Vzz_1e21_V_per_m2": -0.93, "asymmetry": 0.56, "Vzz_axis": "at 56° to its shortest bond (to Ir)"}, "Sb4": {"isomer_shift_mm_per_s": 2.91, "quadrupole_coupling_mm_per_s": 0.91, "Vzz_1e21_V_per_m2": -2.07, "asymmetry": 0.13, "Vzz_axis": "towards a neighbouring Ir"}, "Sb5": {"isomer_shift_mm_per_s": 2.8, "quadrupole_coupling_mm_per_s": 0.82, "Vzz_1e21_V_per_m2": -1.87, "asymmetry": 0.41, "Vzz_axis": "along b"}, "Sb6": {"isomer_shift_mm_per_s": 2.84, "quadrupole_coupling_mm_per_s": -0.9, "Vzz_1e21_V_per_m2": 2.06, "asymmetry": 0.67, "Vzz_axis": "at 88° to its shortest bond (to Ir)"}, "Sb7": {"isomer_shift_mm_per_s": 2.89, "quadrupole_coupling_mm_per_s": -0.94, "Vzz_1e21_V_per_m2": 2.13, "asymmetry": 0.64, "Vzz_axis": "at 53° to its shortest bond (to Ir)"}, "Sb8": {"isomer_shift_mm_per_s": 2.88, "quadrupole_coupling_mm_per_s": 0.8, "Vzz_1e21_V_per_m2": -1.82, "asymmetry": 0.57, "Vzz_axis": "at 14° to its shortest bond (to Ir)"}}, "mean_isomer_shift_mm_per_s": 2.87}, "ground_state": {"method": "r²SCAN", "program": "dft", "energy_above_hull_meV_per_atom": 8, "magnetic_order": "none"}, "notes_on_the_results": {"notes": ["By Löwdin's projections, Sb1's valence shell holds 1.53 s and 3.66 p electrons, of which the p orbital along the axis of Vzz holds 1.21 electrons, and the two across it 1.22 each on average; Sb2's valence shell holds 1.52 s and 3.63 p electrons, of which the p orbital along the axis of Vzz holds 1.20 electrons, and the two across it 1.21 each on average; Sb7's valence shell holds 1.51 s and 3.62 p electrons, of which the p orbital along the axis of Vzz holds 1.21 electrons, and the two across it 1.21 each on average. These counts move charge from anions to cations, so they compare only between sites with like neighbours, and to about 0.03 electron. In our tests an imbalance of under 0.2 electron followed the gradient poorly. In a few test crystals an s electron was worth about −19 mm/s of shift, and a p electron +1.", "The remaining notes are on the crystal's structure and ground state.", "The ground state's band edges weren't searched for again with spin–orbit coupling, so its gap with that may be too wide.", "Without spin–orbit coupling, a narrow gap in r²SCAN of a compound of Sb, Te, Hg or Tl can be too wide as well as too narrow."]}, "run_times": {"this_property": ["r²SCAN single point with electric field gradients (24 atoms, 72 k-points): 49 s on 16 vCPUs (AMD EPYC).", "r²SCAN single point (24 atoms, 72 k-points): 61 s on 16 vCPUs (AMD EPYC).", "Together these used 29 vCPU-minutes."]}}